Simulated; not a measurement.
{"formula": "Ti2AlC", "space_group": "P6_3/mmc", "property": "dilute substitutional solute", "of": {"solute": "In"}, "method": {"name": "r²SCAN supercell, relaxed in a fixed cell and corrected for its strain", "program": "dft", "known_error": "In pure non-magnetic metals, plain r²SCAN missed 22 measured heats of solution by 0.13 eV on average and up to 0.5, 32 changes of volume by 0.6 Å³ and up to 3.8, with transition metals' the worst, and 18 bindings with a vacancy by 0.07 eV and up to 0.2, and all three heats at saturation were 0.3 to 0.7 eV too high; no compound was checked."}, "notes": ["One atom of In took the place of one of Al or Ti or C in a supercell of 96 atoms that repeats every 10.6 Å, and the atoms were relaxed in the fixed cell. Each of three unlike sites was calculated."], "structure": {"cell": {"a": 3.055, "c": 13.717}, "sites": [["Ti", "4f", "1/3", "2/3", 0.5834], ["Al", "2c", "1/3", "2/3", 0.25], ["C", "2a", 0, 0, 0]], "relaxed_in": "r²SCAN", "starting_structure": "a calculated one from the Materials Project"}, "values": {"replaces": "Al", "heat_of_solution_from_its_element_eV": -0.77, "chemical_potential_of_the_replaced_atom_for_that_heat_from_its_element_eV": -0.83, "heat_of_solution_at_saturation_eV": 0.07, "change_of_volume_Å3_per_solute_atom": 2.7, "strongest_binding_with_a_neighbouring_vacancy_that_is_not_rare_at_that_chemical_potential_eV": -0.03, "that_vacancy_is_of": "C"}, "ground_state": {"method": "r²SCAN", "program": "dft", "energy_above_hull_meV_per_atom": 0, "magnetic_order": "none"}, "notes_on_the_results": {"notes": ["Its heat of solution on Al is −0.77 eV, counted from tetragonal In (space group I4/mmm), so dissolving it gives off heat. That is for the growth of the host that favours the solute most, with a chemical potential, counted from the element at 0 K, of −0.83 eV for Al, in equilibrium with solid Ti₃C₂ from Alexandria and solid Ti₃AlC from the Materials Project. The heat would be 2.73 eV on Ti and 5.87 eV on C, in the growth that favours each. So those differences needn't be site preferences. The In prefers the site of Al to that of Ti by 4.00 eV where the host is grown poorest in Al, the site of Al to that of Ti by 3.04 eV where it is poorest in Ti, and the site of Al to that of Ti by 3.90 eV where it is poorest in C. At saturation the heat on Al is 0.07 eV, with chemical potentials, counted from the elements at 0 K, of −0.40 eV for In and −0.39 eV for Al, in equilibrium with solid Ti₂InC from the Materials Project. The higher the heat at saturation, the less dissolves.", "With the In on Al, relaxing moves the nearest atoms: 6 Ti by 0.02 Å outwards; 6 Al by 0.06 Å outwards. The In stays on the site, and as nearest neighbours has 6 Ti at 2.91 Å and 6 Al at 3.11 Å. By the cell's stress and the host's bulk modulus, each atom of In would swell the crystal by 2.7 Å³, or 19% of a mean atom's volume. This state has no moments, and no run started with one on the solute.", "On Ti the In would change the volume by +3.3 Å³, and has 3 C at 2.42 Å and 3 Al at 2.85 Å. On C it would change the volume by +19.5 Å³, and has 6 Ti at 2.47 Å.", "Its binding energy with a vacancy of C at 3.86 Å is −0.03 eV, so they repel. There the In, which is on Al, hardly moves towards the empty site or away. With other neighbours it is 0.18 eV for Ti at 2.89 Å and 0.11 eV for Al at 3.06 Å. Each is counted from the solute and the vacancy in cells of their own, with every cell corrected for its strain. A lone vacancy takes 1.30 eV on C, 2.21 eV on Al and 5.34 eV on Ti, in the growth for which the heat of solution is given. The vacancies' order may differ at other chemical potentials. No other form of a vacancy was sought, such as one in which another element's atom has moved in or two neighbours have bonded, and that can be much cheaper. A kind that takes over 0.3 eV more than the cheapest is rare, and its binding doesn't count.", "No site between the atoms was calculated. Each cell without a vacancy was relaxed again after the In had been pushed 0.3 Å off its place, so that no symmetry could hold it. That gained no more than 0.02 eV. The cells with a vacancy kept their starting symmetry. A lower form may still have been missed. Zero-point motion and the entropy of vibrations are left out."]}, "run_times": {"this_property": ["Choice of a supercell: 2 s on 16 vCPUs (Intel Xeon).", "r²SCAN single point, 4 runs: from 13 s (8 atoms, 2,160 k-points) to 5.7 min (95 atoms, 18 k-points, spin-polarised) on 4 vCPUs, summing to 6.4 min.", "r²SCAN single point, 17 runs: from 56 s (96 atoms, 18 k-points, spin-polarised) to 7.3 min (95 atoms, 18 k-points, spin-polarised) on 16 vCPUs, summing to 57 min.", "r²SCAN relaxation in a fixed cell, 21 runs (18 k-points): from 33 s (96 atoms, 4 steps) to 6.8 min (96 atoms, 6 steps) on 16 vCPUs, summing to 46 min.", "Together these used 28 vCPU-hours.", "Its runs, timed or not, include those on the perfect crystal, but not any shared ones behind its elements' energies and its competing phases."]}}